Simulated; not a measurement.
{"formula": "CaEu2AsCl3", "space_group": "P4/mmm", "property": "band gap", "method": {"name": "HSE06, without phonons or spin–orbit coupling", "program": "our DFT code", "known_error": "In our tests on three rock-salt chalcogenides of divalent europium, HSE06's gap was 1 to 1.5 eV narrower than the measured one, and we have no test on its other compounds."}, "notes": ["With divalent europium this gap depends on the code: VASP's is usually about 0.3 eV narrower than our DFT code's.", "HSE06 with spin–orbit coupling isn't set up here for magnets.", "The remaining notes are on the crystal's structure and ground state.", "r²SCAN can make the volume of a compound of divalent Eu 5% too small."], "caution": "The crystal's structure or ground state is in some doubt; see the notes after the results.", "values": {"band_gap_eV": 0.88, "gap_type": "direct", "valence_top_at": "Γ", "conduction_bottom_at": "Γ", "least_direct_gap_eV": 0.88, "band_gap_with_spin_orbit_eV": null}, "structure": {"cell": {"a": 5.888, "c": 5.803}, "sites": [["Ca", "1a", 0, 0, 0], ["Eu", "2e", 0, 0.5, 0.5], ["As", "1b", 0, 0, 0.5], ["Cl", "1d", 0.5, 0.5, 0.5], ["Cl", "2f", 0, 0.5, 0]], "relaxed_in": "r²SCAN+rVV10", "starting_structure": "a calculated one from the Open Quantum Materials Database"}, "ground_state": {"method": "r²SCAN+rVV10", "program": "our DFT code", "energy_above_hull_meV_per_atom": 28, "band_gap_eV": 0.0, "magnetic_order": "ferromagnetic", "kind_of_order_is_decided_in_this_method": false}, "notes_on_the_results": {"notes": ["Both edges belong to the majority spin.", "The structure was relaxed as a metal's, since r²SCAN+rVV10 leaves it no gap.", "The remaining notes are on the crystal's structure and ground state.", "The magnetic order is undecided, since the lowest states are too close to rank with confidence.", "r²SCAN puts europium's filled 4f states too high, which often closes a gap, and then makes its magnetic order unreliable. In that functional the crystal's electrons nearly fill whole bands, so the real one may well be a semiconductor.", "r²SCAN+rVV10 can choose the wrong magnetic order in a metal."]}, "run_times": {"this_property": ["Our DFT code, HSE06 single point with band energies, 2 runs (7 atoms, 5×5×5 k-mesh, spin-polarised): 19 s (bands at 8 k-points) and 62 s (bands at 5 k-points) on 16 vCPUs.", "Our DFT code, HSE06 single point with band energies (7 atoms, 5×5×5 k-mesh, bands at 8 k-points, spin-polarised): 46 s on 32 vCPUs (Intel Xeon).", "Our DFT code, PBEsol+U single point, 2 runs (7 atoms, 3×3×3 k-mesh, spin-polarised): 7 to 12 s each on 4 vCPUs (Intel Xeon).", "Our DFT code, PBEsol+U search for the lowest filling of the orbitals (7 atoms, 3×3×3 k-mesh, spin-polarised, light settings): 15 s on 4 vCPUs (Intel Xeon).", "Together these used 48 vCPU-minutes."]}}